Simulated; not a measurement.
{"formula": "GaCl", "space_group": "C2/m", "property": "effective masses", "method": {"name": "r²SCAN+rVV10 without spin–orbit coupling or phonons, as the bare bands' conductivity masses, averaged over each edge's carriers at 300 K", "program": "The DFT code and BoltzTraP2 26.3.1"}, "notes": ["The layers lie in the ab plane.", "A carrier's mass is the harmonic mean over directions.", "The distance to the next band is the least at one k-point, among the states within 0.1 eV of the edge.", "Coordinates of k are in the reciprocal axes of the conventional cell."], "caution": "Some of these results are doubtful; see the notes after them.", "structure": {"cell": {"a": 8.756, "b": 4.603, "c": 5.897, "beta": 116.55}, "sites": [["Ga", "4i", 0.1994, 0, -0.0017], ["Cl", "4i", 0.0945, 0, 0.3126]], "relaxed_in": "r²SCAN+rVV10", "starting_structure": "a calculated one from the Alexandria database"}, "values": {"electron_mass_mₑ": 0.54, "electron_masses_by_direction_mₑ": {"at 12° from a": 0.37, "along b": 0.52, "at 12° from the normal to the ab plane": 1.0}, "electron_mass_within_layers_mₑ": 0.44, "electron_density_of_states_mass_mₑ": 0.61, "effective_density_of_conduction_states_at_300_K_per_cm3": 1.2e+19, "conduction_bottom_at": "zone-boundary point k = (0, 0, 0.5)", "distance_to_the_next_conduction_band_eV": 0.74, "hole_mass_mₑ": 0.17, "hole_masses_by_direction_mₑ": {"along b": 0.058, "at 2° from a": 1.2, "at 2° from the normal to the ab plane": 26}, "hole_mass_within_layers_mₑ": 0.11, "hole_density_of_states_mass_mₑ": 1.2, "effective_density_of_valence_states_at_300_K_per_cm3": 3.4e+19, "valence_top_at": "zone-boundary point k = (1, 0, 0)", "distance_to_the_next_valence_band_eV": 2.75}, "ground_state": {"method": "r²SCAN+rVV10", "program": "dft", "energy_above_hull_meV_per_atom": 44, "magnetic_order": "none"}, "notes_on_the_results": {"notes": ["The gap of these bands, 0.73 eV, is well under HSE06's with spin–orbit coupling, 1.26, so a light band's mass is probably too light.", "The remaining notes are on the crystal's structure and ground state.", "Learned potentials relaxed some other structures of this formula and put them higher, and DFT didn't calculate them, so one may still be lower.", "At its size, the gap in r²SCAN+rVV10 is typically 20 to 40% too narrow, by our tests, and can be under half the real one."], "on_the_method": {"known_error": "These bands' gap is far from HSE06's, which our tests don't cover, and a light band's mass can then be off by a factor of two or more."}}, "run_times": {"this_property": ["r²SCAN+rVV10 single point with band energies, 3 runs (4 atoms, 245 k-points): from 14 s (bands at 137 k-points) to 15 s (bands at 279 k-points) on 4 vCPUs (Intel Xeon), summing to 43 s.", "r²SCAN+rVV10 single point with band energies, 2 runs (4 atoms, 245 k-points, bands at 320 k-points): 4 to 7 s each on 16 vCPUs.", "BoltzTraP2, band interpolation and Boltzmann transport (4 atoms, 2 bands, 639 irreducible k-points): 11 s on 4 vCPUs (AMD EPYC).", "Together these used 6.5 vCPU-minutes."]}}